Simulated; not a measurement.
{"formula": "Ag4ZnF7", "space_group": "C2/m", "property": "relaxed structure and formation energy", "method": {"name": "r²SCAN", "program": "dft", "known_error": "On oxides and halides in our tests, it missed measured formation enthalpies by 0.07 eV per atom and volumes by 1% on average. Its competing phases and elements may have used one too. Put on one zero, their energies agreed within 0.13 meV per atom in nine of ten, but about one magnetic run in fifty ended in another state."}, "notes": ["The hull is built from a list of measured and predicted phases of these elements, in the same method. Most of those were relaxed by a learned potential and then loosely by DFT, which in a few left the potential's cell as it was.", "In our tests the cohesive energies of 22 transition metals missed by 0.4 eV per atom on average, and a compound carries its elements' errors in proportion.", "The states at the Fermi level are averaged over about 0.1 eV.", "A label such as Ag1 counts that element's sites, in the structure's order.", "The formation energy is relative to fcc Ag, hcp Zn and F₂ molecules.", "Our list of phases has no other structure of this formula, so none was compared.", "Without a U, r²SCAN can turn an insulating oxide or halide with moments into a metal.", "r²SCAN can give a metal moments that are too large, or that the real one lacks, and can choose the wrong order."], "caution": "Some of these results are doubtful; see the notes after them.", "structure": {"cell": {"a": 16.028, "b": 3.807, "c": 5.441, "beta": 105.18}, "sites": [["Ag", "4i", 0.3088, 0, 0.8334], ["Ag", "4i", 0.4113, 0, 0.3988], ["Zn", "2a", 0, 0, 0], ["F", "2b", 0, 0.5, 0], ["F", "4i", 0.0701, 0, 0.3663], ["F", "4i", 0.1183, 0, -0.0924], ["F", "4i", 0.2636, 0, 0.3033]], "relaxed_in": "r²SCAN", "before_relaxation": {"source": "a calculated one from the Alexandria database", "space_group": "C2/m", "cell": {"a": 15.318, "b": 3.808, "c": 6.894, "beta": 106.85}, "sites": [["Ag", "4i", 0.2881, 0, 0.7688], ["Ag", "4i", 0.4266, 0, 0.3189], ["Zn", "2a", 0, 0, 0], ["F", "2b", 0, 0.5, 0], ["F", "4i", 0.0126, 0, 0.3048], ["F", "4i", 0.1469, 0, 0.051], ["F", "4i", 0.2911, 0, 0.3802]]}}, "values": {"formation_energy_eV_per_atom": -1.521, "energy_above_hull_meV_per_atom": 47, "cohesive_energy_eV_per_atom": 3.11, "band_gap_eV": 0.0, "states_at_fermi_level_per_eV_per_atom": 0.39, "unenhanced_sommerfeld_coefficient_mJ_per_K2_per_mol_of_atoms": 0.93, "density_g_per_cm3": 6.53, "volume_Å3_per_atom": 13.35, "magnetic_order": "ferromagnetic", "kind_of_order_is_decided_in_this_method": false, "net_moment_μB_per_formula_unit": 0.99, "dimensions_of_bonding": 3, "is_polar": false, "nearest_neighbours_Å": {"Zn–F": 1.9, "Ag–F": 2.25}, "neighbours": {"Ag1": "7 F (4 at 2.25 to 2.47 and 3 at 2.78 to 2.96 Å) and 1 Ag at 3.08 Å [3 more F at 3.11 to 3.18 Å]", "Ag2": "6 F (5 at 2.27 to 2.49 and 1 at 2.89 Å) and 2 Ag at 2.77 and 3.08 Å [3 more F at 3.21 to 3.22 Å]", "Zn": "6 F (2 at 1.90, 2 at 2.02 and 2 at 2.08 Å) [ZnF₆ octahedron, angles 86 to 94°]", "F1": "2 Zn at 1.90 Å (180° apart) and 4 Ag (2 at 2.89 and 2 at 2.96 Å)", "F2": "1 Zn at 2.02 Å and 2 Ag at 2.27 Å", "F3": "1 Zn at 2.08 Å and 4 Ag (2 at 2.47 and 2 at 2.49 Å)", "F4": "5 Ag (3 at 2.25 to 2.29 and 2 at 2.78 to 2.83 Å)"}, "shortest_distances_of_other_pairs_Å": {"Ag–Zn": 3.46, "Zn–Zn": 3.81}, "lowest_mixture_of_other_formulas": [{"formula": "Ag3F4", "space_group": "I-42d", "share_of_atoms": 0.583, "formation_energy_eV_per_atom": -1.241, "structure_is_by_analogy": true}, {"formula": "AgZnF3", "space_group": "R-3c", "share_of_atoms": 0.417, "formation_energy_eV_per_atom": -2.028, "structure_is_by_analogy": true}], "energy_above_that_mixture_meV_per_atom": 47}, "notes_on_the_results": {"notes": ["DFT reaches this structure both by itself and after a learned potential has taken the relaxation's first steps. No distortion of lower symmetry was looked for, except any that an order of spins or orbitals brings, so the crystal may be unstable against one.", "The crystal's relaxation moved far from the starting structure.", "Through its 7 F, Ag1 shares a face with 1 Ag, edges with 6 Ag and 2 Zn, and corners with 9 Ag. Through its 6 F, Ag2 shares a face with 1 Ag, edges with 2 Ag and 2 Zn, and corners with 7 Ag (Ag–F–Ag 78 to 180°) and 2 Zn. Through its 6 F, Zn shares edges with 8 Ag, and corners with 4 Ag and 2 Zn (Zn–F–Zn 180°).", "The magnetic order is undecided, since the lowest states are too close to rank with confidence.", "Its Fermi level lies about 0.3 eV below a gap of about 1.1 eV, with 1 hole between them for every 12 atoms."]}, "run_times": {"relaxation_and_ground_state": ["The learned potential PET-MAD, first guess at the structure, which DFT may not use (12 atoms): 14 s on 4 vCPUs (Intel Xeon).", "r²SCAN single point, 3 runs (12 atoms): from 13 s (200 k-points, light settings) to 18 s (72 k-points, spin-polarised) on 4 vCPUs (AMD EPYC), summing to 48 s.", "r²SCAN single point, 37 runs (spin-polarised): from 8 s (12 atoms, 200 k-points, light settings) to 43 s (24 atoms, 400 k-points) on 16 vCPUs (AMD EPYC), summing to 9.9 min.", "r²SCAN relaxation, 5 runs (spin-polarised): from 11 s (12 atoms, 120 k-points, 2 steps) to 4.5 min (24 atoms, 400 k-points, 8 steps) on 16 vCPUs (AMD EPYC), summing to 8.1 min.", "r²SCAN single point, 2 runs (12 atoms, 200 k-points, spin-polarised, light settings): 24 to 31 s each on 16 vCPUs (AMD EPYC).", "r²SCAN single point with band energies, 2 runs (12 atoms, 800 k-points, spin-polarised): 26 s (bands at 21 k-points) and 40 s (bands at 372 k-points) on 16 vCPUs (AMD EPYC).", "Together these used 5.4 vCPU-hours."]}}